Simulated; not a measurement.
{"formula": "C2H4O6P2Sn2", "space_group": "P2_1/c", "property": "band gap", "method": {"name": "HSE06, without phonons or spin–orbit coupling, but for the values that name the coupling", "program": "dft"}, "notes": ["HSE06's band edges were sought on its k-mesh, at points where the ground state's bands lie at or near their edges, and where its own levels pointed to a narrower gap. So a place that symmetry doesn't fix is usually taken from those bands, and is only rough.", "The change that spin–orbit coupling makes to the gap is from HSE06 made self-consistent with it.", "Coordinates of k are in the reciprocal axes of the conventional cell."], "values": {"band_gap_eV": 4.74, "gap_type": "indirect, but nearly direct", "valence_top_at": "near k = (0.06, 0, 0.31)", "conduction_bottom_at": "near k = (0.49, 0.22, −0.02)", "least_direct_gap_eV": 4.75, "least_direct_gap_at": "zone-boundary point k = (0.5, 0, 0)", "band_gap_with_spin_orbit_eV": 4.72, "least_direct_gap_with_spin_orbit_eV": 4.74}, "structure": {"cell": {"a": 4.614, "b": 13.357, "c": 6.411, "beta": 99.71}, "sites": [["Sn", "4e", 0.1124, 0.1537, 0.0206], ["H", "4e", 0.1988, 0.5126, 0.8564], ["H", "4e", 0.4719, 0.0725, 0.683], ["C", "4e", 0.4104, 0.5415, 0.9372], ["P", "4e", 0.3242, 0.6435, 0.1], ["O", "4e", 0.1157, 0.7114, 0.9512], ["O", "4e", 0.1873, 0.5972, 0.2789], ["O", "4e", 0.3898, 0.2005, 0.3096]], "relaxed_in": "r²SCAN+rVV10", "starting_structure": "a measured one from the Crystallography Open Database"}, "ground_state": {"method": "r²SCAN+rVV10", "program": "dft", "energy_above_hull_meV_per_atom": 9, "band_gap_eV": 4.0, "band_gap_with_spin_orbit_eV": 3.98, "magnetic_order": "none"}, "notes_on_the_results": {"on_the_method": {"known_error": "In our tests on crystals other than halides to which it gave 4 to 6 eV, HSE06 missed 14 measured band gaps by 0.4 eV on average, nearly always too narrow, and 28 edges of absorption by as much, either way."}}, "run_times": {"this_property": ["HSE06 single point with band energies, 2 runs (32 atoms, 12 k-points): 24 s (bands at 2 k-points) and 32 s (bands at 10 k-points) on 16 vCPUs (AMD EPYC).", "HSE06+SOC single point with band energies (32 atoms, 12 k-points, bands at 2 k-points): 1.8 min on 32 vCPUs (AMD EPYC).", "Together these used 72 vCPU-minutes."]}}